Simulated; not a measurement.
{"formula": "TbSb", "space_group": "Fm-3m", "property": "Seebeck coefficient against doping and temperature", "of": {"carriers": "holes"}, "method": {"name": "Boltzmann equation at a constant relaxation time, on r²SCAN's bands with spin–orbit coupling and without rVV10", "program": "VASP 6.6.1 and BoltzTraP2 26.3.1", "known_error": "In our tests on six undoped semimetals at 300 K, it had the wrong sign in four, and missed the measured coefficients by 9 to 177 μV/K. In later tests with our DFT code on ScAs and WSi₂, whose bands overlap by over 1 eV, it had the right signs, and missed their small coefficients by up to 7 μV/K. Our only test on a doped crystal whose bands overlap by over 0.1 eV in r²SCAN was Cu₃SbSe₄, which is really a semiconductor, and there it missed measured coefficients by up to 340 μV/K."}, "notes": ["The bands are VASP's, with its own PAW files, since our DFT code can't give spin–orbit coupling with the PAW files that we made to hold 4f in the core. So their gap without the coupling can differ from the ground state's.", "Each mass is that of one parabolic band with as many holes and the same conductivity or Seebeck coefficient. Those are of the holes alone, and count the undoped crystal's own among them.", "While one sign of carrier conducts, the coefficient depends on how the relaxation time changes with energy, and not on its length. The second set of values has scattering in proportion to the density of states, which in doped crystals missed measurements by more, nearly always falling short, and sometimes had the wrong sign. Among undoped semimetals it had the measured sign in CoSi, NbP, NbAs, TaAs and ScAs, but on r²SCAN's bands not in Fe₂VAl.", "Doping only moves the Fermi level in the static crystal's bands, which is crude at 10²¹ per cm³. Phonon drag and polarons are left out, and whether the crystal can be so doped or so heated isn't calculated.", "The remaining notes are on the crystal's structure and ground state.", "Tb is calculated as trivalent, with its 4f electrons held in the core, so their moment and levels are left out. Its PAW file is pslibrary's, regenerated with an added f projector that was set by agreement with VASP.", "The ground state's values with spin–orbit coupling are our DFT code's without it, plus the changes that VASP finds in r²SCAN, since our DFT code can't add it with our PAW files that hold 4f electrons in the core."], "caution": "Some of these results are doubtful; see the notes after them.", "values": {"net_doping_per_cm3": [1e+18, 1e+19, 1e+20, 1e+21], "seebeck_coefficient_microvolt_per_K": {"300 K": [-7, -7, -6, 3], "600 K": [-13, -13, -11, 7], "900 K": [-18, -17, -16, 11]}, "seebeck_coefficient_with_scattering_by_density_of_states_microvolt_per_K": {"300 K": [-4, -4, -3, -1], "600 K": [-6, -6, -6, -3], "900 K": [-8, -8, -8, -6]}, "conductivity_over_relaxation_time_1e18_per_ohm_m_s": {"300 K": [110, 110, 110, 100], "600 K": [110, 110, 110, 110], "900 K": [120, 120, 110, 110]}, "undoped_seebeck_coefficient_microvolt_per_K": {"300 K": -7, "600 K": -13, "900 K": -18}, "undoped_seebeck_coefficient_with_scattering_by_density_of_states_microvolt_per_K": {"300 K": -4, "600 K": -6, "900 K": -8}, "undoped_conductivity_over_relaxation_time_1e18_per_ohm_m_s": {"300 K": 110, "600 K": 110, "900 K": 120}, "undoped_carriers_of_each_sign_per_cm3": {"300 K": 4.7e+20, "600 K": 4.9e+20, "900 K": 5.2e+20}, "fermi_level_below_the_valence_band_top_eV": {"300 K": [0.87, 0.88, 0.9, 1.14], "600 K": [0.88, 0.88, 0.9, 1.14], "900 K": [0.88, 0.88, 0.9, 1.13]}, "conductivity_mass_in_electron_masses": {"300 K": [0.27, 0.27, 0.28, 0.35], "600 K": [0.28, 0.28, 0.28, 0.35], "900 K": [0.28, 0.28, 0.29, 0.36]}, "seebeck_mass_in_electron_masses": {"300 K": [0.32, 0.32, 0.35, 0.51], "600 K": [0.33, 0.34, 0.35, 0.52], "900 K": [0.35, 0.35, 0.37, 0.54]}, "highest_power_factor_over_relaxation_time_1e10_W_per_m_K2_s": {"300 K": 0.094, "600 K": 0.49, "900 K": 1.4}, "doping_at_that_power_factor_per_cm3": {"300 K": 1e+21, "600 K": 1e+21, "900 K": 1e+21}, "seebeck_coefficient_at_that_power_factor_microvolt_per_K": {"300 K": 3, "600 K": 7, "900 K": 11}, "overlap_of_these_bands_eV": 1.31}, "structure": {"cell": {"a": 6.185}, "sites": [["Tb", "4a", 0, 0, 0], ["Sb", "4b", 0.5, 0.5, 0.5]], "relaxed_in": "r²SCAN+rVV10", "starting_structure": "a measured one from the Crystallography Open Database"}, "ground_state": {"method": "r²SCAN+rVV10", "program": "our DFT code", "energy_above_hull_meV_per_atom": 0, "magnetic_order_without_4f_moments": "none"}, "notes_on_the_results": {"notes": ["The undoped crystal's own electrons and holes change the coefficient by 10 μV/K or more up to 10²¹ per cm³ at 300 K, up to 10²¹ at 600 K and up to 10²¹ at 900 K, and the second set's often at heavier doping and lower temperature too. Those values, of which some even have their sign reversed, hang on the overlap, and on giving electrons and holes the same relaxation time. r²SCAN can close a real gap. In our DFT code and without spin–orbit coupling, HSE06 gives these bands no gap.", "The bands have an overlap of 1.31 eV, against an overlap of 1.03 eV without spin–orbit coupling. A narrow gap or an overlap can change much with the method, and these results with it. The 4f electrons of Tb are held in the core. That leaves out their moments, which would scatter the carriers, and their levels, which may lie in the gap and trap them.", "Within 0.3 eV of their top, the valence bands have maxima at Γ (one valley, shared by 2 bands).", "BoltzTraP2 interpolated the bands from 602 k-points that symmetry leaves distinct, and misses further points in and around the overlap by about 1 meV.", "If the real crystal has a gap, even HSE06 may leave it too narrow or closed, since the structure was relaxed without one, which can move the bonds that set it.", "The undoped values hang on the overlap, and the coefficient above all on the assumption that electrons and holes have the same relaxation time.", "The highest power factor is sought among the dopings of 10¹⁷ to 10²¹ per cm³ that give the coefficient the carriers' own sign, and leave the Fermi level within 0.5 eV of the overlap. At 300, 600 and 900 K it is still rising at one of those limits. At 300, 600 and 900 K its coefficient is under 100 μV/K in size, so the carriers' own conduction of heat would leave a poor thermoelectric."]}, "run_times": {"this_property": ["VASP, r²SCAN single point, 2 runs (2 atoms): 15 s (5×5×5 k-mesh, light settings) and 35 s (12×12×12 k-mesh) on 4 vCPUs (AMD EPYC).", "VASP, r²SCAN single point with band energies (2 atoms, 9×9×9 k-mesh, bands at 72 k-points): 32 s on 4 vCPUs (AMD EPYC).", "VASP, r²SCAN+SOC single point with band energies, 4 runs (2 atoms, 1,024 k-points): from 3.9 min (bands at 35 k-points) to 16 min (bands at 247 k-points) on 4 vCPUs (AMD EPYC), summing to 45 min.", "BoltzTraP2, band interpolation and Boltzmann transport (2 atoms, 8 bands, 602 irreducible k-points): 31 s on 4 vCPUs (AMD EPYC).", "BoltzTraP2, band interpolation and search for valleys (2 atoms, 8 bands, 602 irreducible k-points): 30 s on 4 vCPUs (AMD EPYC).", "Together these used 3.1 vCPU-hours."]}}